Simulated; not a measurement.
{"formula": "Ni2Pt3", "space_group": "R-3m", "property": "magnetic moments under pressure", "method": {"name": "r²SCAN, from cells of slightly less and more volume with the shape and atoms relaxed, at 0 K", "program": "dft", "known_error": "In our tests of r²SCAN on three strongly magnetic metals, the net moment's fall with pressure was within 12% of the measured one in two of them, but three times too small in YFe₂, and in 29 crystals whose d ln m/d ln V was 1 or more, another meta-GGA found no magnetic order in half, and typically differed by a factor of two in the rest."}, "notes": ["The values leave out spin–orbit coupling.", "The remaining notes are on the crystal's structure and ground state.", "r²SCAN can give a metal moments that are too large, or that the real one lacks, and can choose the wrong order."], "structure": {"cell": {"a": 2.723, "c": 32.347}, "sites": [["Ni", "6c", 0, 0, 0.3987], ["Pt", "3a", 0, 0, 0], ["Pt", "6c", 0, 0, 0.2044]], "relaxed_in": "r²SCAN", "starting_structure": "a calculated one from the Alexandria database"}, "values": {"log_moment_slope_with_log_volume": 0.73, "hydrostatic_bulk_modulus_GPa": 229}, "ground_state": {"method": "r²SCAN", "program": "dft", "energy_above_hull_meV_per_atom": 0, "magnetic_order": "antiferromagnetic"}, "notes_on_the_results": {"notes": ["With 2% less and more volume (steps of 0.02 in ln V), and the shape and atoms relaxed, in the same magnetic order, the pressure changes by +4.82 and −4.34 GPa, which is a bulk modulus of 229 GPa. Each 1% of volume changes a by 0.31% and c by 0.39%.", "The integral of the spin density's size, which is 0.62 μB per atom, changes by −1.49% when squeezed and by +1.42% when stretched, so d ln m/d ln V is 0.73."]}, "run_times": {"this_property": ["r²SCAN relaxation in a fixed cell, 7 runs (10 atoms, 784 k-points, spin-polarised): from 18 s (1 step) to 24 s (3 steps) on 16 vCPUs (AMD EPYC), summing to 2.4 min."]}}